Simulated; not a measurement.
{"formula": "Ag2GaSe2S", "space_group": "Cc", "property": "electric field gradients and quadrupole couplings", "method": {"name": "r²SCAN", "program": "dft", "known_error": "In our tests on 74 crystals, 83 quadrupole couplings of various elements lay typically 10% from the measured ones, and within 25% four times in five, though small ones can be far off."}, "notes": ["The gradients are for atoms at rest. Vzz is the tensor's principal value of largest size. A coupling is the size of eQVzz/h, for the isotope's tabulated quadrupole moment Q (Stone, IAEA, INDC(NDS)-0833, 2021). A site's number counts its element's sites in the structure's order."], "caution": "Some of these results are doubtful; see the notes after them.", "structure": {"cell": {"a": 7.04, "b": 12.488, "c": 6.961, "beta": 108.82}, "sites": [["Ag", "4a", 0, 0.0794, 0], ["Ag", "4a", 0.0125, 0.2458, 0.5153], ["Ga", "4a", 0.0356, 0.4198, 0.0234], ["Se", "4a", 0.401, 0.0742, 0.1524], ["Se", "4a", 0.4018, 0.2397, 0.6253], ["S", "4a", 0.374, 0.4171, 0.1255]], "relaxed_in": "r²SCAN", "starting_structure": "a calculated one from the Open Quantum Materials Database"}, "values": {"sites": {"Ag1": {"Vzz_1e21_V_per_m2": 2.44, "asymmetry": 0.69}, "Ag2": {"Vzz_1e21_V_per_m2": -3.83, "asymmetry": 0.8}, "Ga": {"Vzz_1e21_V_per_m2": -3.43, "asymmetry": 0.49, "Vzz_axis": "at 12° to its shortest bond (to S)", "isotope": "69Ga", "quadrupole_coupling_size_MHz": 14.2, "highest_NQR_line_MHz": 7.37}, "Se1": {"Vzz_1e21_V_per_m2": -15.5, "asymmetry": 0.77}, "Se2": {"Vzz_1e21_V_per_m2": -9.63, "asymmetry": 0.76}, "S": {"Vzz_1e21_V_per_m2": 4.89, "asymmetry": 0.77, "isotope": "33S", "quadrupole_coupling_size_MHz": 8.2, "highest_NQR_line_MHz": 4.48}}}, "ground_state": {"method": "r²SCAN", "program": "dft", "energy_above_hull_meV_per_atom": 78, "magnetic_order": "none"}, "notes_on_the_results": {"notes": ["By Löwdin's projections, Ga's p orbital along the axis of Vzz holds 0.58 electrons, and the two across it 0.57 each on average. These counts move charge from anions to cations, so they compare only between sites with like neighbours, and to about 0.03 electron. In our tests an imbalance of under 0.2 electron followed the gradient poorly.", "At Ag1, Ag2, Se1, Se2 and S, a coarser mesh of k-points may change the gradient by up to a quarter, or by 0.04 × 10²¹ V/m² where it is small.", "Where the asymmetry is near 1, Vzz's sign and axis say little."]}, "run_times": {"this_property": ["r²SCAN single point with electric field gradients, 2 runs (12 atoms): 21 s (288 k-points) and 53 s (9×9×9 k-mesh) on 16 vCPUs (AMD EPYC).", "r²SCAN single point (12 atoms, 288 k-points): 30 s on 16 vCPUs (AMD EPYC).", "Together these used 28 vCPU-minutes."]}}